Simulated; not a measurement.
{"formula": "KEuF4", "space_group": "Pnma", "property": "relaxed structure and formation energy", "method": {"name": "r²SCAN", "program": "dft", "known_error": "On oxides and halides in our tests, it missed measured formation enthalpies by 0.07 eV per atom and volumes by 1% on average. Its competing phases and elements may have used any of our builds. Put on one zero, their energies agreed within 0.13 meV per atom in nine of ten, but about one magnetic run in fifty ended in another state."}, "notes": ["A learned potential took the relaxation's first steps, and DFT finished it. No distortion of lower symmetry was looked for, except any that an order of spins or orbitals brings, so the crystal may be unstable against one.", "The hull is built from a list of measured and predicted phases of these elements, in the same method. Most of those were relaxed by a learned potential and then loosely by DFT, which in a few left the potential's cell as it was.", "A label such as F1 counts that element's sites, in the structure's order.", "The formation energy is relative to bcc K, distorted bcc Eu (antiferromagnetic in r²SCAN) and F₂ molecules.", "The relaxed crystal is itself among the listed phases, one from the Materials Project.", "r²SCAN puts Eu's filled 4f levels too high, which narrows the gap of a compound of divalent Eu or closes it, and its volume can be 5% too small. It also binds trivalent Eu too weakly, by about 0.6 eV for each Eu atom beyond its usual error, in our test against measurement.", "Beside the open 4f shell of trivalent Ce, Eu or Yb, the gap in r²SCAN usually opens at the 4f levels, and was 4 to 8 times too narrow in our tests on five oxides.", "r²SCAN can choose the wrong magnetic order, or give one to a crystal that really has none."], "caution": "Some of these results are doubtful; see the notes after them.", "values": {"formation_energy_eV_per_atom": -3.7, "energy_above_hull_meV_per_atom": 0, "cohesive_energy_eV_per_atom": 4.79, "band_gap_eV": 0.88, "gap_is_direct": true, "least_direct_gap_eV": 0.88, "density_g_per_cm3": 5.1, "volume_Å3_per_atom": 14.51, "magnetic_order": "ferromagnetic", "kind_of_order_is_decided_in_this_method": false, "net_moment_μB_per_formula_unit": 6.0, "dimensions_of_bonding": 3, "is_polar": false, "nearest_neighbours_Å": {"Eu–F": 2.25, "K–F": 2.59}, "neighbours": {"K": "9 F (7 at 2.59 to 2.70 and 2 at 3.23 Å)", "Eu": "9 F at 2.25 to 2.49 Å", "F1": "3 Eu (1 at 2.39 and 2 at 2.41 Å) and 1 K at 2.59 Å", "F2": "1 Eu at 2.25 Å and 4 K (2 at 2.68 and 2 at 2.70 Å)", "F3": "2 Eu at 2.32 Å (105° apart) and 2 K at 2.59 and 2.65 Å", "F4": "3 Eu (1 at 2.38 and 2 at 2.49 Å) and 2 K at 3.23 Å"}, "shortest_distances_of_other_pairs_Å": {"K–K": 3.43, "Eu–Eu": 3.67}, "lowest_mixture_of_other_formulas": [{"formula": "KEu2F7", "space_group": "C2/m", "share_of_atoms": 0.556, "formation_energy_eV_per_atom": -3.827, "structure_is_by_analogy": true}, {"formula": "K2EuF5", "space_group": "Pnma", "share_of_atoms": 0.444, "formation_energy_eV_per_atom": -3.519, "structure_is_from": "the Materials Project"}], "energy_above_that_mixture_meV_per_atom": -10}, "structure": {"cell": {"a": 6.157, "b": 3.673, "c": 15.394}, "sites": [["K", "4c", 0.2216, 0.25, 0.2011], ["Eu", "4c", 0.2521, 0.25, 0.9395], ["F", "4c", 0.0016, 0.25, 0.0581], ["F", "4c", 0.0958, 0.25, 0.8074], ["F", "4c", 0.1057, 0.25, 0.367], ["F", "4c", 0.1348, 0.25, 0.5386]], "relaxed_in": "r²SCAN", "before_relaxation": {"source": "a calculated one from the Materials Project", "space_group": "Pnma", "cell": {"a": 6.157, "b": 3.671, "c": 15.383}, "sites": [["K", "4c", 0.2238, 0.25, 0.2007], ["Eu", "4c", 0.2513, 0.25, 0.9394], ["F", "4c", 0.0018, 0.25, 0.0581], ["F", "4c", 0.0934, 0.25, 0.8069], ["F", "4c", 0.1072, 0.25, 0.3664], ["F", "4c", 0.1348, 0.25, 0.5387]]}}, "notes_on_the_results": {"notes": ["Through its 9 F, Eu shares faces with 2 Eu, and edges with 4 Eu. That count leaves out K.", "Another structure of this formula, one built by analogy with a form of KLaF₄, in space group Cm, lies 20 meV per atom above the crystal.", "Its Eu has a moment of about 6 μB, which marks it as trivalent, or nearly so. The real trivalent ion has no moment in its ground state, since its orbital moment, which is left out here, cancels its spin. r²SCAN also puts its one empty majority-spin 4f level at or just above the Fermi level, which closes any real gap or makes it far too narrow.", "The magnetic order is undecided, since the lowest states are too close to rank with confidence.", "The band gap is direct, at a point near k = (0.36, 0, 0). Both edges of the gap belong to the majority spin. The valence bands are as high at a point near k = (0, 0.13, 0), to within 0.01 eV. The conduction bands are as low at the zone-boundary point k = (0.5, 0, 0), to within 0.01 eV. Here k is in the reciprocal axes of the conventional cell."]}, "run_times": {"relaxation_and_ground_state": ["The learned potential PET-OMat, first guess at the structure, which DFT may not use (24 atoms): 11 s on 4 vCPUs (AMD EPYC).", "r²SCAN single point, 8 runs (spin-polarised): from 32 s (24 atoms, 24 k-points) to 2.1 min (48 atoms, 64 k-points) on 4 vCPUs, summing to 11 min.", "r²SCAN single point, 11 runs (spin-polarised): from 13 s (24 atoms, 56 k-points, light settings) to 35 s (48 atoms, 24 k-points, light settings) on 16 vCPUs, summing to 4.4 min.", "r²SCAN relaxation (24 atoms, 48 k-points, spin-polarised, 6 steps): 16 s on 16 vCPUs (AMD EPYC).", "r²SCAN single point with band energies (24 atoms, 128 k-points, bands at 102 k-points, spin-polarised): 34 s on 16 vCPUs (AMD EPYC).", "r²SCAN single point with band energies (24 atoms, 128 k-points, bands at 19 k-points, spin-polarised): 1.9 min on 4 vCPUs (Intel Xeon 6975P-C).", "Together these used 2.3 vCPU-hours."]}}